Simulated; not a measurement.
{"formula": "AlNbO4", "space_group": "C2/m", "property": "dielectric response", "method": {"name": "r²SCAN perturbation theory, at 0 K", "program": "dft", "known_error": "In our tests against measurements, in r²SCAN, electronic permittivities under 5, in transition metals' compounds, were typically 10% off (4 crystals), and static ones under 20 were 4% off (85, mostly measured at room temperature)."}, "notes": ["The indices and the reflectance, at normal incidence, hold well below the gap and above the vibrations, and the polarisability is by Clausius and Mossotti's relation. A single permittivity is a mean over directions, and the single index and the reflectance follow from the mean electronic permittivity. The principal indices are listed lowest first, and the birefringence is their spread.", "Tensors have x along a and y in the plane of a and b, and a Born tensor is that of the atom at its site's listed position, with a row for each direction of the field. An element's sites are numbered in the structure's order.", "The listed frequencies are harmonic, at Γ and transverse, with each degenerate set given once. Stability away from Γ wasn't calculated.", "The remaining notes are on the crystal's structure and ground state.", "A crystal with this formula and space group has been made, but this one began from another, predicted structure, and needn't have the same arrangement of atoms.", "In a wide-gap oxide of Ti, V, Nb, Ta, Mo or W, the gap in r²SCAN is typically 0 to 15% below the measured edge of absorption, by our tests."], "caution": "The crystal's structure or ground state is in some doubt; see the notes after the results.", "values": {"static_permittivity": 12.7, "electronic_permittivity": 3.94, "ionic_permittivity": 8.72, "refractive_index": 1.98, "principal_refractive_indices": [1.955, 1.999, 2.0], "birefringence": 0.045, "reflectance_below_the_gap": 0.109, "electronic_polarisability_Å3_per_formula_unit": 8.35, "static_permittivity_tensor": [[11.7, 0, -1.6], [0, 14.7, 0], [-1.6, 0, 11.6]], "electronic_permittivity_tensor": [[3.91, 0, -0.09], [0, 4.0, 0], [-0.09, 0, 3.92]], "born_charges_e": [{"site": "Al1", "mean": 3.48, "tensor": [[3.69, 0, 0.76], [0, 2.97, 0], [0.05, 0, 3.79]]}, {"site": "Al2", "mean": 3.46, "tensor": [[3.62, 0, -0.28], [0, 2.92, 0], [0.23, 0, 3.84]]}, {"site": "Nb1", "mean": 5.69, "tensor": [[4.94, 0, -0.32], [0, 6.8, 0], [-0.08, 0, 5.33]]}, {"site": "Nb2", "mean": 5.48, "tensor": [[5.49, 0, -0.66], [0, 5.94, 0], [-0.7, 0, 5.0]]}, {"site": "O1", "mean": -2.27, "tensor": [[-3.82, 0, -0.79], [0, -1.08, 0], [-0.52, 0, -1.9]]}, {"site": "O2", "mean": -2.4, "tensor": [[-3.72, 0, 0.82], [0, -1.17, 0], [0.69, 0, -2.31]]}, {"site": "O3", "mean": -2.04, "tensor": [[-1.03, 0, 0.26], [0, -1.12, 0], [0.14, 0, -3.96]]}, {"site": "O4", "mean": -1.88, "tensor": [[-0.96, 0, -0.04], [0, -0.98, 0], [-0.12, 0, -3.72]]}, {"site": "O5", "mean": -2.5, "tensor": [[-1.57, 0, 0.03], [0, -4.34, 0], [0.07, 0, -1.58]]}, {"site": "O6", "mean": -2.24, "tensor": [[-2.29, 0, 0.39], [0, -2.34, 0], [0.19, 0, -2.09]]}, {"site": "O7", "mean": -2.52, "tensor": [[-1.38, 0, 0.2], [0, -5.18, 0], [-0.02, 0, -1.02]]}, {"site": "O8", "mean": -2.26, "tensor": [[-2.97, 0, -0.37], [0, -2.42, 0], [0.07, 0, -1.37]]}], "infrared_active_frequencies_cm-1": [120, 155, 185, 209, 243, 250, 254, 263, 285, 290, 294, 316, 331, 346, 356, 384, 398, 425, 465, 470, 500, 509, 519, 530, 533, 558, 569, 695, 730, 779, 818, 933, 1034], "permittivity_that_each_adds": [0.02, 0.01, 0.05, 0.48, 0.51, 0.59, 0.03, 0.03, 0.18, 0.61, 0.34, 0.05, 0.26, 0.72, 0.08, 0.08, 0.17, 1.1, 0.12, 0.02, 0.15, 1.35, 0.7, 0.07, 0.03, 0.27, 0.03, 0.01, 0.19, 0.2, 0.05, 0.21, 0.0], "other_optical_frequencies_cm-1": [75, 75, 134, 156, 168, 178, 184, 202, 217, 238, 277, 294, 301, 301, 309, 321, 345, 360, 400, 415, 457, 469, 474, 485, 507, 532, 534, 546, 563, 627, 697, 731, 765, 808, 922, 935], "highest_polar_longitudinal_frequency_cm-1": 1041}, "structure": {"cell": {"a": 12.052, "b": 3.76, "c": 13.015, "beta": 106.65}, "sites": [["Al", "4i", 0.0946, 0, 0.3439], ["Al", "4i", 0.195, 0, 0.1537], ["Nb", "4i", 0.1074, 0, 0.8655], ["Nb", "4i", 0.1979, 0, 0.6347], ["O", "4i", 0.0573, 0, 0.188], ["O", "4i", 0.0621, 0, 0.683], ["O", "4i", 0.1332, 0, 0.0086], ["O", "4i", 0.1379, 0, 0.4924], ["O", "4i", 0.258, 0, 0.3223], ["O", "4i", 0.269, 0, 0.8289], ["O", "4i", 0.3522, 0, 0.1469], ["O", "4i", 0.3693, 0, 0.6525]], "relaxed_in": "r²SCAN", "starting_structure": "a calculated one from the Materials Project"}, "ground_state": {"method": "r²SCAN", "program": "dft", "energy_above_hull_meV_per_atom": 39, "magnetic_order": "none"}, "notes_on_the_results": {"notes": ["Of the 8.72 that the ions add to the mean permittivity, 1.35 comes from the vibration at 509 cm⁻¹ (kinetic energy 86% O and 11% Al), 1.10 from that at 425 cm⁻¹ (75% O and 20% Al) and 0.72 from that at 346 cm⁻¹ (59% O and 40% Al). The lowest vibration that adds 0.1 or more is at 209 cm⁻¹ (34% Nb, 33% Al and 32% O), and adds 0.48. The polar vibrations' mean frequency, weighted by what each adds and taken over inverse squares, is 346 cm⁻¹.", "The lowest optical vibration's kinetic energy is 58% Nb, 27% O and 14% Al, and the highest one's 87% O.", "The structure's symmetry forbids piezoelectricity.", "The remaining notes are on the crystal's structure and ground state.", "The crystal lies 39 meV per atom above another structure of this formula, one from the Materials Project in space group C2/m too but with its atoms arranged differently."]}, "run_times": {"this_property": ["r²SCAN DFPT Γ-point phonons, permittivity and Born charges with their ground state (24 atoms, 36 k-points, further k-points of its own for the field's response): 32 s on 16 vCPUs (Intel Xeon)."]}}